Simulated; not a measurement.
{"formula": "YB6", "space_group": "Pm-3m", "property": "sound speeds, the Debye temperature, and rough estimates of the thermal conductivity", "method": {"name": "Christoffel's equation for sound, starting from the crystal as relaxed in SCAN", "program": "VASP 6.6.1", "run_in": "SCAN", "by_quantity": ["Debye temperature, longitudinal speed of sound, transverse speed of sound: SCAN, from the elastic constants"], "in_general": "The elastic constants, from strained cells in the ground state's own method, give the speeds and the Debye temperature. Cahill's model gives the conductivity of a glass, and Slack's formula a rough one for the crystal, with no scattering calculated and the anharmonicity guessed from Poisson's ratio. In our test on 51 measured crystals, with r²SCAN's elastic constants, Slack's was typically off by a factor of 2.6, either way. The ground state's own program gives the stresses. Our own scripts fit the elastic constants to them, and apply the published formulas."}, "structure": {"cell": {"a": 4.081}, "sites": [["Y", "1a", 0, 0, 0], ["B", "6f", 0.1989, 0.5, 0.5]], "relaxed_in": "SCAN", "starting_structure": "a calculated one from the Materials Project"}, "values": {"longitudinal_sound_speed_of_a_polycrystal_in_km/s": 8.88, "shear_sound_speed_of_a_polycrystal_in_km/s": 4.79, "Debye_mean_of_the_sound_speeds_in_km/s": 4.86, "highest_sound_speed_in_any_direction_in_km/s": 11.38, "lowest_sound_speed_in_any_direction_in_km/s": 3.2, "acoustic_impedance_of_a_polycrystal_in_MRayl": 33.4, "Debye_temperature_from_the_elastic_constants_in_K": 678, "least_lattice_thermal_conductivity_at_300_K_by_Cahill's_model_in_W/(m_K)": 1.57, "lattice_thermal_conductivity_at_300_K_by_Slack's_formula_in_W/(m_K)": null}, "notes_on_the_results": {"notes": ["Sound, from the elastic constants by VASP's SCAN: in a polycrystal 8.88 km/s lengthwise and 4.79 in shear, from a bulk modulus of 182 GPa, a shear modulus of 86.1 GPa and a density of 3.76 g/cm³. Its acoustic impedance is 33.4 MRayl.", "The three waves' speeds in km/s are 11.38, 3.20 and 3.20 along a. Over all directions they range from 3.20 to 11.38.", "Debye temperature: 678 K, from a mean speed of 4.86 km/s, which is over the single crystal's directions and weights the slowest waves most.", "Cahill's model gives 1.57 W/(m K) at 300 K for the conductivity that its lattice would have as a glass, which is roughly the least that it could have.", "In SCAN it is a metal, whose electrons carry and scatter heat, so Slack's estimate is left out."]}, "run_times": {"this_calculation": ["The learned potential PET-OMat, finite-difference Hessian to precondition DFT's relaxation, 2 runs (7 atoms): 7 to 8 s each on 4 vCPUs (Intel Xeon).", "VASP, SCAN relaxation in a fixed cell for the elastic constants, 2 runs (7 atoms, 17×17×17 k-mesh, 3 steps): 5.3 to 7.5 min each on 16 vCPUs.", "Together these used 3.4 vCPU-hours."]}}